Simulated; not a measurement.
{"formula": "KRh4S8", "space_group": "C2/m", "property": "relaxed structure and formation energy", "method": {"name": "r²SCAN", "program": "dft", "known_error": "On compounds other than oxides and halides in our tests, it missed measured formation enthalpies by 0.06 eV per atom and volumes by 1.6% on average. Its competing phases and elements may have used any of our builds. Put on one zero, their energies agreed within 0.13 meV per atom in nine of ten, but about one magnetic run in fifty ended in another state."}, "notes": ["A learned potential took the relaxation's first steps, and DFT finished it. No distortion of lower symmetry was looked for, except any that an order of spins or orbitals brings, so the crystal may be unstable against one.", "The hull is built from a list of measured and predicted phases of these elements, in the same method. Most of those were relaxed by a learned potential and then loosely by DFT, which in a few left the potential's cell as it was.", "In our tests the cohesive energies of 22 transition metals missed by 0.4 eV per atom on average, and a compound carries its elements' errors in proportion.", "The states at the Fermi level are averaged over about 0.1 eV.", "A label such as Rh1 counts that element's sites, in the structure's order.", "The formation energy is relative to bcc K, fcc Rh and orthorhombic S₈.", "Our list of phases has no other structure of this formula, so none was compared."], "values": {"formation_energy_eV_per_atom": -0.701, "energy_above_hull_meV_per_atom": 0, "cohesive_energy_eV_per_atom": 4.26, "band_gap_eV": 0.0, "states_at_fermi_level_per_eV_per_atom": 0.5, "unenhanced_sommerfeld_coefficient_mJ_per_K2_per_mol_of_atoms": 1.18, "density_g_per_cm3": 4.96, "volume_Å3_per_atom": 18.22, "magnetic_order": "none", "dimensions_of_bonding": 3, "is_polar": false, "nearest_neighbours_Å": {"Rh–S": 2.3, "K–S": 3.0}, "neighbours": {"K": "10 S (2 at 3.00, 4 at 3.32 and 4 at 3.58 Å) and 2 K at 3.57 Å", "Rh1 and Rh2": "6 S at 2.30 to 2.44 Å [RhS₆ octahedron, angles 81 to 100°]", "S1": "3 Rh (1 at 2.30 and 2 at 2.33 Å) and 1 K at 3.00 Å", "S2 and S3": "3 Rh at 2.39 to 2.44 Å and 2 K at 3.32 to 3.58 Å", "S4": "3 Rh (1 at 2.31 and 2 at 2.34 Å) and 1 S at 2.37 Å"}, "shortest_distances_of_other_pairs_Å": {"Rh–Rh": 3.57}, "lowest_mixture_of_other_formulas": [{"formula": "RhS2", "space_group": "Pnma", "share_of_atoms": 0.692, "formation_energy_eV_per_atom": -0.568, "structure_is_by_analogy": true}, {"formula": "KRhS2", "space_group": "R-3m", "share_of_atoms": 0.308, "formation_energy_eV_per_atom": -0.945, "structure_is_from": "Alexandria"}], "energy_above_that_mixture_meV_per_atom": -17}, "structure": {"cell": {"a": 15.246, "b": 3.573, "c": 10.864, "beta": 126.85}, "sites": [["K", "2a", 0, 0, 0], ["Rh", "4i", 0.1321, 0, 0.4629], ["Rh", "4i", 0.3413, 0, 0.1806], ["S", "4i", 0.0424, 0, 0.7639], ["S", "4i", 0.288, 0, 0.9197], ["S", "4i", 0.3271, 0, 0.6456], ["S", "4i", 0.4037, 0, 0.4337]], "relaxed_in": "r²SCAN", "before_relaxation": {"source": "a guess, made by putting other elements into another crystal's structure, and relaxing or resizing it with learned potentials", "space_group": "C2/m", "cell": {"a": 15.309, "b": 3.571, "c": 10.897, "beta": 127.12}, "sites": [["K", "2a", 0, 0, 0], ["Rh", "4i", 0.1315, 0, 0.4633], ["Rh", "4i", 0.3415, 0, 0.1812], ["S", "4i", 0.043, 0, 0.7637], ["S", "4i", 0.2899, 0, 0.9241], ["S", "4i", 0.3279, 0, 0.6446], ["S", "4i", 0.4051, 0, 0.4346]]}}, "notes_on_the_results": {"notes": ["Through its 6 S, each Rh shares edges with 4 Rh, and corners with 4 Rh (Rh–S–Rh 119 to 122°). That count leaves out K.", "The relaxed crystal is itself among the listed phases, one built by analogy with a form of KIr₄S₈.", "No lower state came from starting with parallel spins.", "Its Fermi level lies about 0.3 eV below a gap of about 0.9 eV, with 1 hole between them for every 13 atoms."]}, "run_times": {"relaxation_and_ground_state": ["The learned potential PET-MAD, first guess at the structure, which DFT may not use (13 atoms): 9 s on 4 vCPUs (AMD EPYC).", "r²SCAN single point, 2 runs (13 atoms): 20 s (144 k-points, light settings) and 24 s (48 k-points, spin-polarised) on 4 vCPUs (Intel Xeon).", "r²SCAN single point, 3 runs (13 atoms): from 9 s to 19 s (both of those: 144 k-points, spin-polarised, light settings) on 16 vCPUs (Intel Xeon), summing to 39 s.", "r²SCAN relaxation (13 atoms, 192 k-points, 7 steps): 9 s on 16 vCPUs (AMD EPYC).", "r²SCAN single point with band energies (13 atoms, 216 k-points, bands at 270 k-points): 7 s on 16 vCPUs (AMD EPYC).", "Together these used 18 vCPU-minutes."]}}